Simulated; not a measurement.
{"formula": "MgAgAs", "space_group": "F-43m", "property": "orbital make-up of the electronic states", "method": {"name": "r²SCAN, with Löwdin's projections of the states", "program": "our DFT code", "known_error": "In our tests on 61 crystals, our DFT code and VASP agreed within 0.05 eV on a centre and 1 point on a share nine times in ten, but another choice of orbitals often changes a share by 10 to 60% of itself, and typically moves a centre by 0.1 eV, or by 0.3 for an early metal's d and 0.7 for a metal's p."}, "notes": ["Our DFT code projects the states on free atoms' orbitals, made orthogonal by Löwdin's method, and our own script averages over energy, so counts and shares are approximate.", "A shell's centre is the mean energy of the middle 80% of its filled states, over all its element's atoms, and its marks are the means around their 10% and 90% points. Its count includes its share of the bonds, so a formally empty shell has one too.", "Energies are from the Fermi level, and states are counted down to −12 eV, or −17 for As 4s and As 4p. A shell may have gaps between its marks, so its centre is a mean and needn't be a level. Weight in a distant band can pull a mark far out, and the centre too.", "Densities of states are of both spins, and are converged to about 5%, except beside narrow peaks and in dips. Those at the Fermi level are averaged over about 0.1 eV, so beside a steep edge they take in its tail.", "The rest of the states lies in shells that aren't named, such as most elements' outer s, or in no orbital, as between the atoms. Most metals' empty p shells aren't projected on, so their neighbours' counts and shares take in part of that weight."], "caution": "The crystal's structure or ground state is in some doubt; see the notes after the results.", "values": {"filled_shells": {"Ag 4d": {"electrons_per_atom": 9.9, "centre_eV": -4.89, "lower_mark_eV": -5.7, "upper_mark_eV": -3.2}, "As 4s": {"electrons_per_atom": 1.8, "centre_eV": -11.43, "lower_mark_eV": -11.9, "upper_mark_eV": -7.0}, "As 4p": {"electrons_per_atom": 4.8, "centre_eV": -3.24, "lower_mark_eV": -5.7, "upper_mark_eV": -1.0}}, "states_at_the_fermi_level_per_eV_per_atom": 0.002, "mean_states_per_eV_per_atom_in_ranges_from_the_fermi_level": {"−1.5 to 0 eV": 0.29, "−0.3 to 0 eV": 0.072, "0 to 0.3 eV": 0.0, "0 to 1.5 eV": 0.058}, "shares_at_the_fermi_level_percent": {"As 4p": 78, "Ag 4d": 17, "the rest": 4}, "states_at_the_fermi_level_per_eV_per_atom_of_its_element": {"Ag 4d": 0.001, "As 4s": 0.0, "As 4p": 0.004}}, "structure": {"cell": {"a": 6.285}, "sites": [["Mg", "4a", 0, 0, 0], ["Ag", "4b", 0.5, 0.5, 0.5], ["As", "4c", 0.25, 0.25, 0.25]], "relaxed_in": "r²SCAN", "starting_structure": "a calculated one from the Alexandria database"}, "ground_state": {"method": "r²SCAN", "program": "our DFT code", "energy_above_hull_meV_per_atom": 57, "magnetic_order": "none"}, "notes_on_the_results": {"notes": ["Within 1.5 eV of the Fermi level the density of states, per eV and atom and averaged over about 0.1 eV, is highest (0.51) at the lower end of that range. Unaveraged, it is under 0.002, as in a gap or a very light band, from about +0.02 to +0.42 eV.", "The remaining notes are on the crystal's structure and ground state.", "The ground state's bands, in r²SCAN, touch or overlap only slightly, and that functional can close a real gap."]}, "run_times": {"this_property": ["Our DFT code, r²SCAN single point with density of states (3 atoms, 10×10×10 k-mesh, 18×18×18 k-mesh for the density of states): 15 s on 4 vCPUs (AMD EPYC)."]}}